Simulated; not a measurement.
{"formula": "Hf2Pd2Ag2InAl", "space_group": "P-4m2", "property": "Bader charges", "method": {"name": "r²SCAN, with Bader's analysis of the density", "program": "our DFT code", "known_error": "In our tests on over 100 crystals, our DFT code's and VASP's mean charges of an element differed by 0.01 e in the median, and by about 0.3 e at most, in perchlorates, where our DFT code's match a calculation with all the electrons."}, "notes": ["Sites are numbered by element in the order of the structure's list, and are given only where an element's atoms differ by 0.05 e or more.", "A Bader charge is not an oxidation state: in a salt it's usually smaller, and in an alloy it also counts how the atoms share the space.", "Our own script averages the atoms' charges, and gives any maximum of the density on a bond between two like atoms of a non-metal or metalloid to those atoms.", "Electrons between the atoms, as in an electride, count as an atom's unless the density has a maximum there.", "The values leave out spin–orbit coupling."], "structure": {"cell": {"a": 4.584, "c": 6.678}, "sites": [["Hf", "1a", 0, 0, 0], ["Hf", "1c", 0.5, 0.5, 0.5], ["Pd", "2g", 0, 0.5, 0.2675], ["Ag", "2g", 0, 0.5, 0.7395], ["In", "1b", 0.5, 0.5, 0], ["Al", "1d", 0, 0, 0.5]], "relaxed_in": "r²SCAN", "starting_structure": "a calculated one from the Open Quantum Materials Database"}, "values": {"mean_charges_e": {"Hf": 1.66, "Pd": -1.41, "Ag": -0.86, "In": 0.12, "Al": 1.1}, "charges_of_unlike_sites_e": {"Hf1": 1.63, "Hf2": 1.69}, "mean_basin_volumes_Å3": {"Hf": 14.0, "Pd": 21.7, "Ag": 19.7, "In": 18.6, "Al": 10.8}}, "ground_state": {"method": "r²SCAN", "program": "our DFT code", "energy_above_hull_meV_per_atom": 73, "magnetic_order": "none"}, "run_times": {"this_property": ["Our DFT code, r²SCAN single point with Bader charges (8 atoms, 640 k-points): 44 s on 4 vCPUs (AMD EPYC)."]}}